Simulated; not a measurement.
{"formula": "Na3MnCr2S6", "space_group": "C2/m", "property": "relaxed structure and formation energy", "method": {"name": "r²SCAN", "program": "dft", "known_error": "On compounds other than oxides and halides in our tests, it missed measured formation enthalpies by 0.06 eV per atom and volumes by 1.6% on average. Its competing phases and elements may have used any of our builds. Put on one zero, their energies agreed within 0.13 meV per atom in nine of ten, but about one magnetic run in fifty ended in another state."}, "notes": ["A learned potential took the relaxation's first steps, and DFT finished it. No distortion of lower symmetry was looked for, except any that an order of spins or orbitals brings, so the crystal may be unstable against one.", "The hull is built from a list of measured and predicted phases of these elements, in the same method. Most of those were relaxed by a learned potential and then loosely by DFT, which in a few left the potential's cell as it was.", "In our tests the cohesive energies of 22 transition metals missed by 0.4 eV per atom on average, and a compound carries its elements' errors in proportion.", "A label such as Na1 counts that element's sites, in the structure's order.", "Our list of phases has no other structure of this formula, so none was compared.", "r²SCAN can choose the wrong magnetic order, or give one to a crystal that really has none."], "caution": "Some of these results are doubtful; see the notes after them.", "structure": {"cell": {"a": 6.291, "b": 10.663, "c": 6.827, "beta": 108.58}, "sites": [["Na", "2a", 0, 0, 0], ["Na", "4g", 0, 0.3352, 0], ["Mn", "2d", 0, 0.5, 0.5], ["Cr", "4h", 0, 0.1651, 0.5], ["S", "4i", 0.2215, 0, 0.7127], ["S", "8j", 0.2337, 0.334, 0.6965]], "relaxed_in": "r²SCAN", "before_relaxation": {"source": "a calculated one from the Alexandria database", "space_group": "C2/m", "cell": {"a": 6.245, "b": 10.793, "c": 6.827, "beta": 107.89}, "sites": [["Na", "2a", 0, 0, 0], ["Na", "4g", 0, 0.3349, 0], ["Mn", "2d", 0, 0.5, 0.5], ["Cr", "4h", 0, 0.1665, 0.5], ["S", "4i", 0.2272, 0, 0.7005], ["S", "8j", 0.2355, 0.3313, 0.6987]]}}, "values": {"formation_energy_eV_per_atom": -1.21, "energy_above_hull_meV_per_atom": 18, "cohesive_energy_eV_per_atom": 3.81, "band_gap_eV": 0.08, "gap_is_direct": false, "least_direct_gap_eV": 0.21, "density_g_per_cm3": 3.22, "volume_Å3_per_atom": 18.09, "magnetic_order": "ferromagnetic", "kind_of_order_is_decided_in_this_method": false, "net_moment_μB_per_formula_unit": 10.0, "dimensions_of_bonding": 3, "is_polar": false, "nearest_neighbours_Å": {"Cr–S": 2.42, "Mn–S": 2.42, "Na–S": 2.74}, "neighbours": {"Na1": "6 S (2 at 2.74 and 4 at 2.83 Å) [NaS₆ octahedron, angles 77 to 103°]", "Na2": "6 S (2 at 2.80, 2 at 2.85 and 2 at 2.90 Å) [NaS₆ octahedron, angles 78 to 102°]", "Mn": "6 S (4 at 2.42 and 2 at 2.61 Å) [MnS₆ octahedron, angles 85 to 95°]", "Cr": "6 S (2 at 2.42, 2 at 2.44 and 2 at 2.46 Å) [CrS₆ octahedron, angles 84 to 95°]", "S1": "2 Cr at 2.42 Å, 1 Mn at 2.61 Å and 3 Na (1 at 2.74 and 2 at 2.80 Å)", "S2": "1 Mn at 2.42 Å, 2 Cr at 2.44 and 2.46 Å and 3 Na (1 at 2.83, 1 at 2.85 and 1 at 2.90 Å)"}, "shortest_distances_of_other_pairs_Å": {"Na–Na": 3.52, "Cr–Cr": 3.52, "Mn–Cr": 3.57, "Na–Mn": 3.83, "Na–Cr": 3.83}, "lowest_mixture_of_other_formulas": [{"formula": "NaCrS2", "space_group": "R-3m", "share_of_atoms": 0.667, "formation_energy_eV_per_atom": -1.269, "structure_is_from": "the Materials Project"}, {"formula": "NaMnS2", "space_group": "Pmn2_1", "share_of_atoms": 0.333, "formation_energy_eV_per_atom": -1.146, "structure_is_by_analogy": true}], "energy_above_that_mixture_meV_per_atom": 18}, "notes_on_the_results": {"notes": ["Through its 6 S, each Na shares edges with 6 Na, 2 Mn and 4 Cr, and corners with 2 Mn and 4 Cr. Through its 6 S, Mn shares edges with 6 Na and 6 Cr, and corners with 6 Na. Through its 6 S, Cr shares edges with 6 Na, 3 Mn and 3 Cr, and corners with 6 Na.", "The formation energy is relative to bcc Na, antiferromagnetic δ-Mn (lower in r²SCAN than its usual form), antiferromagnetic bcc Cr and orthorhombic S₈.", "The magnetic order is undecided, since the lowest states are too close to rank with confidence.", "The gap depends on the order: in r²SCAN and on the same k-points, another state, with opposed spins and no net moment, has a gap that is 0.23 eV wider.", "The band gap is indirect, from a point near k = (0.34, 1, −0.05) to a point near k = (0.3, 0.69, 0.23). Both edges of the gap belong to the majority spin. The least direct gap within one spin lies at a point near k = (0.37, 0.74, 0.11). Here k is in the reciprocal axes of the conventional cell.", "Calculated moments can open a gap as narrow as this crystal's in one that is really a metal, as r²SCAN's do in TaSe₂, though a real gap may also be wider."]}, "run_times": {"relaxation_and_ground_state": ["The learned potential PET-OMat, first guess at the structure, which DFT may not use (12 atoms): 10 s on 4 vCPUs (AMD EPYC).", "r²SCAN single point, 7 runs (12 atoms, spin-polarised): from 17 s (45 k-points) to 30 s (100 k-points, light settings) on 4 vCPUs (Intel Xeon), summing to 2.9 min.", "r²SCAN single point, 18 runs (spin-polarised): from 9 s (24 atoms, 64 k-points, light settings) to 61 s (24 atoms, 144 k-points) on 16 vCPUs, summing to 6.7 min.", "r²SCAN relaxation, 3 runs (spin-polarised): from 41 s (12 atoms, 180 k-points, 9 steps) to 2.2 min (24 atoms, 48 k-points, 11 steps) on 16 vCPUs (Intel Xeon), summing to 3.8 min.", "r²SCAN single point with band energies, 3 runs (12 atoms, 288 k-points, spin-polarised): from 21 s (bands at 44 k-points) to 46 s (bands at 17 k-points) on 16 vCPUs (Intel Xeon), summing to 95 s.", "Together these used 3.4 vCPU-hours."]}}